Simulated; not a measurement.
{"formula": "CaPuO4", "space_group": "R-3m", "property": "refractive index and optical absorption", "method": {"name": "r²SCAN by independent particles, moved to HSE06's gap, without excitons, local fields, phonons or spin–orbit coupling", "program": "dft", "known_error": "We have no test on magnets, and in our tests on 54 other crystals with direct gaps over 1.2 eV, it missed the refractive index measured below the gap by 3% on average."}, "notes": ["Spin–orbit coupling, which is left out, splits a partly filled f shell, and may change the gap and this spectrum markedly.", "The onsets share the error of HSE06's gap. We have no test on such magnets, and in our tests on four magnetic dioxides of actinides HSE06 missed the measured gap by 0.3 eV on average.", "Coordinates of k are in the reciprocal axes of the conventional cell.", "The remaining notes are on the crystal's structure and ground state.", "A partly filled 5f shell has several states in r²SCAN, and a calculation can end in one that is up to 0.1 eV per atom above the lowest, with another gap and another ranking of the magnetic orders.", "r²SCAN puts the filled 5f levels of plutonium too high and the empty ones too low, so the real gap may be much wider than r²SCAN's, as it was by 1.5 to 2 eV in our tests of three dioxides.", "r²SCAN can choose the wrong magnetic order, or give one to a crystal that really has none."], "caution": "Some of these results are doubtful; see the notes after them.", "values": {"refractive_index_at_long_wavelengths": 2.51, "electronic_permittivity": 6.32, "refractive_index_at_589_nm": 2.88, "refractive_index_at_589_nm_by_polarisation": {"across c": 3.02, "along c": 2.6}, "birefringence_at_long_wavelengths": 0.285, "birefringence_at_589_nm": 0.659, "abbe_number": null, "onset_of_direct_absorption_at_1_per_μm_eV": 2.28, "onset_above_band_gap_eV": 0.78, "onset_of_direct_absorption_at_10_per_μm_eV": 2.43, "direct_absorption_at_589_nm_per_μm": 0.39, "efficiency_of_an_ideal_solar_cell_0.5_μm_thick_by_direct_absorption_percent": 12.3}, "structure": {"cell": {"a": 3.893, "c": 17.251}, "sites": [["Ca", "3a", 0, 0, 0], ["Pu", "3b", 0, 0, 0.5], ["O", "6c", 0, 0, 0.1386], ["O", "6c", 0, 0, 0.3877]], "relaxed_in": "r²SCAN", "starting_structure": "a calculated one, made by putting other elements into a structure from the Materials Project or the Crystallography Open Database and relaxing it with the learned potential PET-OMat"}, "ground_state": {"method": "r²SCAN", "program": "dft", "energy_above_hull_meV_per_atom": 0, "magnetic_order": "ferromagnetic", "kind_of_order_is_decided_in_this_method": false}, "notes_on_the_results": {"notes": ["Every transition is moved up by 1.31 eV, which makes the least direct gap 1.85 eV, as in HSE06. The band gap in HSE06 is 1.49 eV, and without phonons nothing is absorbed between the two.", "The transition across r²SCAN's least direct gap, at the zone-boundary point k = (0, 0, 1.5), is forbidden or nearly so: its Kane energy 2|p|²/m is under 0.01 eV. No transition at that point up to 3.0 eV higher has a mean Kane energy of 1 eV.", "Direct absorption that is under 1 per μm, but can still matter in a thick piece, begins at the least direct gap of 1.85 eV.", "Some polarisation reaches 1 per μm at 2.16 eV, and at 2.41 eV all of them do, a spread of 0.25 eV. By axis, it is first reached at 2.24 eV across c and 2.38 eV along c.", "Up to 9 eV, the mean ε₂, smoothed by 0.1 eV, has 5 peaks, of which the lowest in energy and the most prominent are 4.5 at 2.6 eV, 6.1 at 3.8 eV, 6.0 at 4.6 eV and 4.9 at 5.5 eV.", "Light of 589 nm lies above the direct gap, so the index there is the real part of a complex one, which we haven't tested and which can change fast with the wavelength. The mean index rises by 0.3114 from 656 to 486 nm, for an Abbe number of 6.1, which doesn't count, since the crystal absorbs at or near those wavelengths.", "Sunlight (AM1.5G) offers 29.2 mA/cm² above the band gap of 1.49 eV, of which a film 500 nm thick on a mirror, with no reflection at its front, absorbs 11.5 by direct transitions. With only the radiative loss of a perfect absorber with that gap, a film's efficiency would be 12.3%. With so indirect a gap a real film also absorbs with a phonon's help, as silicon does, and could be far more efficient. That is as uncertain as the absorption near the edge.", "The shift exceeds the gap that it corrects, so the strength of the absorption near the edge is uncertain. Where that absorption is strong, the index is uncertain too, even at long wavelengths. In a magnet one shift for all transitions is crude, and those within an ion's own shell, which colour many such crystals, are missing. Its magnetic order, with its orbitals, has less symmetry than the given structure, and so adds to any difference between polarisations. Domains, or warmth, would average that part out. With Pu, spin–orbit coupling could lower the edge by anything from almost nothing to about 1.2 eV, and no value from this spectrum is corrected for that. If p, d or f levels of Pu form a band edge, spin–orbit coupling mixes them, which can brighten a weak or forbidden transition, though not one that parity forbids, and can shrink the spread between polarisations. r²SCAN misplaces the f levels of Pu, so the transitions from or to them are unreliable.", "The order of its spins splits polarisations that the given structure makes alike, so the spread of the onsets is unsure, and the birefringence may owe something to that order.", "The remaining notes are on the crystal's structure and ground state.", "The ground state's moments on plutonium are the spins alone, without the orbital moments that spin–orbit coupling brings. The real moments on plutonium, and their order, may be quite different, or they may vanish.", "The magnetic order is undecided, since an order that lay near or below parallel spins in rougher runs has no final run on this structure.", "The gap depends on the magnetic order: on the k-points of the final runs in r²SCAN, an order with opposed spins at +14.5 meV per Pu has a gap about 0.5 eV wider than the given order's.", "A distortion to a lower symmetry strains the crystal by up to 2.6% and shifts atoms by up to 0.03 Å, which is averaged out in the structure that is given."]}, "run_times": {"this_property": ["HSE06 single point with band energies (6 atoms, 98 k-points, bands at 5 k-points, spin-polarised): 92 s on 16 vCPUs (AMD EPYC).", "PBEsol+U single point, 2 runs (6 atoms, 30 k-points, spin-polarised): 4 to 5 s each on 4 vCPUs.", "PBEsol+U search for the lowest filling of the orbitals (6 atoms, 30 k-points, spin-polarised, light settings): 13 s on 4 vCPUs (Intel Xeon).", "HSE06 single point (6 atoms, 98 k-points, spin-polarised): 95 s on 16 vCPUs (AMD EPYC).", "r²SCAN single point with independent-particle optics, 2 runs (6 atoms, 500 k-points, spin-polarised): 64 s (1 k-point for the optics, 26 empty bands) and 13 min (35 empty bands, k·p interpolation between the k-points) on 4 vCPUs (Intel Xeon).", "Together these used 1.8 vCPU-hours."]}}